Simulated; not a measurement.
{"formula": "Cs2USe3", "space_group": "Cmcm", "property": "refractive index and optical absorption", "method": {"name": "r²SCAN+rVV10 by independent particles, moved to HSE06's gap, without excitons, local fields, phonons or spin–orbit coupling", "program": "dft", "known_error": "We have no test on magnets, and in our tests on 54 other crystals with direct gaps over 1.2 eV, it missed the refractive index measured below the gap by 3% on average."}, "notes": ["Spin–orbit coupling, which is left out, splits a partly filled f shell, and may change the gap and this spectrum markedly.", "The onsets share the error of HSE06's gap. We have no test on such magnets, and in our tests on four magnetic dioxides of actinides HSE06 missed the measured gap by 0.3 eV on average.", "Coordinates of k are in the reciprocal axes of the conventional cell.", "The remaining notes are on the crystal's structure and ground state.", "A partly filled 5f shell has several states in r²SCAN, and a calculation can end in one that is up to 0.1 eV per atom above the lowest, with another gap and another ranking of the magnetic orders.", "The ground state's moments on uranium are the spins alone, without the orbital moments that spin–orbit coupling brings. The real moments on uranium, and their order, may be quite different, or they may vanish.", "r²SCAN puts the filled 5f levels of uranium too high and the empty ones too low, so the real gap may be much wider than r²SCAN's.", "With spin–orbit coupling a gap in r²SCAN+rVV10 is usually too narrow, so it needn't be nearer the real one than the gap without.", "r²SCAN+rVV10 can choose the wrong magnetic order, or give one to a crystal that really has none."], "caution": "Some of these results are doubtful; see the notes after them.", "structure": {"cell": {"a": 13.218, "b": 9.654, "c": 7.595}, "sites": [["Cs", "8g", 0.1542, 0.1633, 0.25], ["U", "4c", 0, 0.5835, 0.25], ["Se", "4c", 0, 0.8571, 0.25], ["Se", "8e", 0.3575, 0, 0]], "relaxed_in": "r²SCAN+rVV10", "starting_structure": "a calculated one, made by putting other elements into a structure from the Materials Project or the Crystallography Open Database and relaxing it with the learned potential PET-OMat"}, "values": {"refractive_index_at_long_wavelengths": 2.0, "electronic_permittivity": 3.99, "refractive_index_at_589_nm": 2.08, "refractive_index_at_589_nm_by_polarisation": {"along a": 2.0, "along b": 2.08, "along c": 2.14}, "birefringence_at_long_wavelengths": 0.1, "birefringence_at_589_nm": 0.133, "abbe_number": null, "onset_of_direct_absorption_at_1_per_μm_eV": 2.8, "onset_above_band_gap_eV": 0.33, "onset_of_direct_absorption_at_10_per_μm_eV": 3.72, "direct_absorption_at_589_nm_per_μm": 0, "efficiency_of_an_ideal_solar_cell_0.5_μm_thick_by_direct_absorption_percent": 2.8}, "ground_state": {"method": "r²SCAN+rVV10", "program": "dft", "energy_above_hull_meV_per_atom": 40, "magnetic_order": "antiferromagnetic"}, "notes_on_the_results": {"notes": ["Every transition is moved up by 1.83 eV, which makes the least direct gap 2.62 eV, as in HSE06. The band gap in HSE06 is 2.46 eV, and without phonons nothing is absorbed between the two.", "The transition across r²SCAN+rVV10's least direct gap, at a point near k = (0.03, 0.64, 0.5), is forbidden or nearly so: its Kane energy 2|p|²/m is under 0.01 eV. No transition at that point up to 3.0 eV higher has a mean Kane energy of 1 eV.", "Some polarisation reaches 1 per μm at 2.79 eV, but from 2.90 to 3.40 eV none does, and only at 3.50 eV do they all. By axis, it is first reached at 2.80 eV along a, 3.41 eV along b and 2.79 eV along c. In between, the strongest absorption falls back to 0.00 per μm, at 3.09 eV.", "Up to 10 eV, the mean ε₂, smoothed by 0.1 eV, has peaks of 4.0 at 5.3 eV, 5.3 at 7.0 eV and 4.8 at 7.9 eV.", "The mean index rises by 0.0682 from 656 to 486 nm, for an Abbe number of 15.8, which doesn't count, since the crystal absorbs at or near those wavelengths.", "Sunlight (AM1.5G) offers 6.7 mA/cm² above the band gap of 2.46 eV, of which a film 500 nm thick on a mirror, with no reflection at its front, absorbs 1.4 by direct transitions. With only the radiative loss of a perfect absorber with that gap, a film's efficiency would be 2.8%. That is as uncertain as the absorption near the edge.", "The shift exceeds the gap that it corrects, so the strength of the absorption near the edge is uncertain. Where that absorption is strong, the index is uncertain too, even at long wavelengths. In a magnet one shift for all transitions is crude, and those within an ion's own shell, which colour many such crystals, are missing. With uranium, spin–orbit coupling could lower the edge by anything from almost nothing to about 1.2 eV, and no value from this spectrum is corrected for that. If p, d or f levels of uranium form a band edge, spin–orbit coupling mixes them, which can brighten a weak or forbidden transition, though not one that parity forbids, and can shrink the spread between polarisations. r²SCAN+rVV10 misplaces the f levels of uranium, so the transitions from or to them are unreliable.", "A weaker band lies below the main absorption, and the onset at 1 per μm may be either's.", "The remaining notes are on the crystal's structure and ground state.", "The crystal lies 40 meV per atom above another structure of this formula, one built by analogy with a form of K₂UTe₃, in space group C2/m."]}, "run_times": {"this_property": ["HSE06 single point with band energies, 2 runs (12 atoms, 3×3×3 k-mesh, spin-polarised): 5.8 min (bands at 1 k-point) and 13 min (bands at 7 k-points) on 16 vCPUs (Intel Xeon).", "HSE06 single point with band energies (12 atoms, 3×3×3 k-mesh, bands at 7 k-points, spin-polarised): 11 min on 32 vCPUs (Intel Xeon).", "PBEsol+U single point, 2 runs (12 atoms, 8 k-points, spin-polarised): 33 to 44 s each on 4 vCPUs (Intel Xeon).", "PBEsol+U search for the lowest filling of the orbitals (12 atoms, 8 k-points, spin-polarised, light settings): 94 s on 4 vCPUs (AMD EPYC).", "r²SCAN+rVV10 single point with independent-particle optics, 2 runs (12 atoms, 105 k-points, spin-polarised): 1.8 min (1 k-point for the optics, 46 empty bands) and 24 min (105 empty bands, k·p interpolation between the k-points) on 16 vCPUs (Intel Xeon).", "Together these used 18 vCPU-hours."]}}